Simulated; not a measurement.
{"formula": "C22H16Cl2N6O4", "space_group": "P-1", "property": "effective masses", "method": {"name": "r²SCAN+rVV10 without spin–orbit coupling or phonons, as the bare bands' conductivity masses, averaged over each edge's carriers at 300 K", "program": "The DFT code and BoltzTraP2 26.3.1"}, "notes": ["A carrier's mass is the harmonic mean over directions.", "The distance to the next band is the least at one k-point, among the states within 0.1 eV of the edge.", "A density-of-states mass gives the effective density of states at 300 K, and can lie under the conductivity mass where a band isn't parabolic.", "Values are capped at 50 mₑ. A heavier mass is only rough, and the interpolation's noise can make it far too light.", "Coordinates of k are in the reciprocal axes of the conventional cell."], "caution": "Some of these results are doubtful; see the notes after them.", "values": {"electron_mass_mₑ": 20, "electron_masses_by_direction_mₑ": {"along a": 6.8, "at 2° from b": "over 50", "normal to the ab plane": "over 50"}, "electron_density_of_states_mass_mₑ": 11, "effective_density_of_conduction_states_at_300_K_per_cm3": 9e+20, "conduction_bottom_at": "Γ", "distance_to_the_next_conduction_band_eV": 1.31, "hole_mass_mₑ": 20, "hole_masses_by_direction_mₑ": {"normal to the bc plane": 9.2, "at 5° from b": 29, "at 5° from the normal to the ab plane": "over 50"}, "hole_density_of_states_mass_mₑ": 11, "effective_density_of_valence_states_at_300_K_per_cm3": 9.7e+20, "valence_top_at": "near k = (0.36, 0.03, −0.49)", "distance_to_the_next_valence_band_eV": 0.81}, "structure": {"cell": {"a": 3.742, "b": 10.765, "c": 13.521, "alpha": 105.92, "beta": 90.2, "gamma": 92.1}, "sites": [["C", "2i", 0.0693, 0.369, 0.4989], ["C", "2i", 0.1226, 0.5504, 0.417], ["C", "2i", 0.1924, 0.4252, 0.4132], ["C", "2i", 0.1945, 0.1304, 0.7625], ["C", "2i", 0.2252, 0.1043, 0.9371], ["C", "2i", 0.2436, 0.0771, 0.6581], ["C", "2i", 0.2933, 0.6005, 0.8877], ["C", "2i", 0.2698, 0.0557, 0.8292], ["C", "2i", 0.2889, 0.6246, 0.998], ["C", "2i", 0.3697, 0.9531, 0.6244], ["C", "2i", 0.3923, 0.931, 0.7888], ["H", "2i", 0.1491, 0.6756, 0.8661], ["H", "2i", 0.0988, 0.227, 0.7929], ["H", "2i", 0.1667, 0.5059, 0.8519], ["H", "2i", 0.1866, 0.1323, 0.6042], ["H", "2i", 0.4142, 0.9069, 0.5438], ["H", "2i", 0.415, 0.2564, 0.3429], ["H", "2i", 0.4557, 0.8714, 0.8389], ["H", "2i", 0.5669, 0.6014, 0.861], ["O", "2i", 0.1389, 0.2565, 0.4921], ["O", "2i", 0.3638, 0.3508, 0.3379], ["N", "2i", 0.1883, 0.1425, 0.0249], ["N", "2i", 0.2839, 0.6437, 0.0863], ["N", "2i", 0.4428, 0.8819, 0.6885], ["Cl", "2i", 0.2551, 0.6156, 0.32]], "relaxed_in": "r²SCAN+rVV10", "starting_structure": "a measured one from the Crystallography Open Database"}, "ground_state": {"method": "r²SCAN+rVV10", "program": "dft", "energy_above_hull_meV_per_atom": 348, "magnetic_order": "none"}, "notes_on_the_results": {"notes": ["Electrons, whose edge lies at Γ: 6.77 mₑ along a, 870 at 2° from b and 4400 normal to the ab plane, with a harmonic mean of 20.1. Their density-of-states mass, with all bands and valleys, is 10.9 mₑ. At the edge's own wavevector, the next band lies 1.58 eV higher. Among the states within 0.1 eV of the edge, that vertical distance falls to about 1.31 eV.", "Holes, whose edge lies at a point near k = (0.36, 0.03, −0.49): 9.23 mₑ normal to the bc plane, 29.1 at 5° from b and 120 at 5° from the normal to the ab plane, with a harmonic mean of 19.9. Their density-of-states mass, with all bands and valleys, is 11.4 mₑ. At the edge's own wavevector, the next band lies 1.01 eV lower. Among the states within 0.1 eV of the edge, that vertical distance falls to about 0.81 eV.", "HSE06 puts the conduction bottom at zone-boundary point k = (0, 0, 0.5), so the electrons' masses may differ from these.", "HSE06 puts the valence top at zone-boundary point k = (0.5, 0, −0.5), so the holes' masses may differ from these.", "The remaining notes are on the crystal's structure and ground state.", "Its volume ends 6% smaller than in the measured structure from which it began. The calculation leaves out thermal and zero-point expansion.", "In our tests on crystals of molecules, so narrow a gap in r²SCAN+rVV10 was typically 25 to 40% narrower than HSE06's, which may itself be too narrow."], "on_the_method": {"known_error": "We have no test on crystals of molecules or on bands as narrow as its electrons' and holes', whose masses depend strongly on the functional, and whose real carriers often hop as small polarons."}}, "run_times": {"this_property": ["r²SCAN+rVV10 single point with band energies, 5 runs (50 atoms, 20 k-points): from 5 s (bands at 2 k-points) to 45 s (bands at 320 k-points) on 16 vCPUs, summing to 2.2 min.", "BoltzTraP2, band interpolation and Boltzmann transport (50 atoms, 2 bands, 325 irreducible k-points): 3 s on 4 vCPUs (AMD EPYC).", "Together these used 36 vCPU-minutes."]}}